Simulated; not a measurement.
{"formula": "Li8NbO6", "space_group": "P-1", "property": "lattice thermal conductivity", "of": {"temperature_K": 600}, "method": {"name": "the phonons' Boltzmann equation with three-phonon, four-phonon and isotope scattering but none by spins, and wave-like tunnelling between branches, on forces from r²SCAN", "program": "The DFT code, phono3py 4.13 and FourPhonon 1.3, with our own scripts for the force constants", "known_error": "In our tests near 300 K, some in PBEsol, crystals that were too anharmonic for this method or had imaginary modes came out at 0.3 to 4 times the measured value."}, "notes": ["Those differ slightly, which adds to the error of any difference between the runs, and can by itself fail a check.", "The crystal is taken as perfectly ordered, and any mixing of its elements on one kind of site, as in a solid solution, would usually lower the conductivity, and greatly if their masses differ widely.", "The forces are those of the antiferromagnetic state that was calculated, at 0 K. Heat that the spins carry is left out, and so is their scattering of phonons. That scattering would lower the lattice's part, above all where the spins are disordered. In our test at 300 K, MnF₂, MnO and MnTe, and NiO and Fe₂O₃ with a U, came out at 0.7 to 1.4 times their measured conductivities, but Cr₂O₃ at 3.4 times.", "An element's sites are numbered in the order in which the structure lists them.", "Wavevectors q are in the reciprocal axes of the conventional cell.", "The remaining notes are on the crystal's structure and ground state.", "r²SCAN can choose the wrong magnetic order, or give one to a crystal that really has none."], "caution": "Some of these results are doubtful; see the notes after them.", "structure": {"cell": {"a": 5.332, "b": 5.453, "c": 5.923, "alpha": 91.19, "beta": 115.77, "gamma": 118.99}, "sites": [["Li", "2i", 0.1283, 0.2356, 0.637], ["Li", "2i", 0.263, 0.496, 0.3671], ["Li", "2i", 0.2999, 0.6317, 0.9748], ["Li", "2i", 0.4117, 0.8973, 0.6461], ["Nb", "1a", 0, 0, 0], ["O", "2i", 0.1298, 0.9057, 0.754], ["O", "2i", 0.1564, 0.7628, 0.2437], ["O", "2i", 0.4812, 0.3912, 0.2403]], "relaxed_in": "r²SCAN", "starting_structure": "a calculated one from the Materials Project"}, "values": {"conductivity_W_per_m_K": null}, "ground_state": {"method": "r²SCAN", "program": "dft", "energy_above_hull_meV_per_atom": 57, "magnetic_order": "antiferromagnetic"}, "notes_on_the_results": {"notes": ["The conductivity isn't settled, since at 600 K the calculated widths of its phonons are on average 12.1% of their frequencies, and we trust this perturbation theory only up to 8%. Without four-phonon scattering, whose calculated rates are unsure once they are so high, the mean width would be 7.1%. The fitted force constants give no imaginary phonon.", "The solution itself came to 2.59 W/(m K), as a mean over directions. That and the figures below may be far off, and count as no values. In our tests, crystals that were too anharmonic mostly came out at 0.4 to 0.9 times their measured conductivities, but CuI at 4 times. The force constants were fitted to the forces in 70 randomly displaced supercells, with Born charges found by perturbation theory with PBEsol+U, on the crystal as relaxed in that, with a U of 3.5 eV on Nb.", "By direction, the solution came to 2.54 W/(m K) along a, 2.53 along b and 2.67 along c, and its principal values are 2.40, 2.62 and 2.76. The lowest lies 40° from b.", "The heat capacity is 4.38 MJ/(m³ K). In displacements as large as classical thermal motion's, the cubic forces are 27% of the harmonic ones. The strongest bonds set that figure, which says little of a loosely held atom. Over all the modes, most of which carry little heat, the phonons' widths are on average 12.1% of their frequencies, and would be 7.1% without four-phonon scattering. Four-phonon collisions make 20% of the scattering of those that carry the heat.", "Half of the heat is carried by phonons below 85 cm⁻¹, and nine tenths below 372, in a spectrum that reaches 766. Half is carried by free paths of over 7.3 nm, in modes that hold 0.42% of the heat capacity. Half is carried by phonons that are faster than 4.5 km/s, and half by those that live longer than 1.4 ps. These medians follow whichever modes still carry the heat, so more scattering can raise them.", "By frequency, in steps of 50 cm⁻¹ from zero, the shares of the heat are 18, 41, 20, 3, 2, 3, 2, 3, 2 and 1%, with 5% above 500. By branch, counted from the lowest at each wavevector, the first 6 carry 23, 30, 26, 1, 1 and 1%, and the other 39 together 18%.", "These are the 8 modes with the largest shares of the heat on this mesh of 567 wavevectors, each with its number of equivalent wavevectors, its frequency, speed and lifetime, and their joint share: branch 3 at q = (0, 1/9, 0), ×2, 63 cm⁻¹, 7.8 km/s, 4.4 ps, 3.7%; branch 3 at q = (1/9, 0, 0), ×2, 71 cm⁻¹, 7.4 km/s, 3.8 ps, 2.9%; branch 3 at q = (1/9, 0, −1/7), ×2, 76 cm⁻¹, 8.0 km/s, 2.6 ps, 2.7%; branch 3 at q = (0, 0, 1/7), ×2, 74 cm⁻¹, 7.7 km/s, 2.5 ps, 2.3%; branch 2 at q = (0, 1/9, 0), ×2, 39 cm⁻¹, 5.3 km/s, 5.4 ps, 2.2%; branch 2 at q = (1/9, −1/9, 0), ×2, 39 cm⁻¹, 5.0 km/s, 6.0 ps, 2.2%; branch 1 at q = (0, 1/9, 0), ×2, 36 cm⁻¹, 4.6 km/s, 6.5 ps, 2.0%; branch 3 at q = (0, 1/9, −1/7), ×2, 85 cm⁻¹, 8.0 km/s, 1.9 ps, 1.7%. The modes nearest Γ also stand for the longer waves that the mesh misses, so their shares, and those of the lowest frequencies, depend on the mesh. The four-phonon rates are sampled at random, so the lifetime and share of a mode that is scattered mostly that way can be far off.", "It would be 17% higher without four-phonon scattering, the same with one isotope of each element, and the same by relaxation times. Tunnelling between modes gives 48% of it, or 1.2 W/(m K), which is left out of the shares of the heat above. Our own correction for the longest sound waves, which phono3py's mesh samples poorly, gives 9% of the conductivity. In grains of 100 nm, whose walls scatter every phonon, it is 2.45 W/(m K), or 95% as much. Of the heat in those grains, tunnelling aside, half is carried below 92 cm⁻¹ and nine tenths below 391, and the lowest three branches carry 77%. With the bulk crystal's tunnelling, the conductivity within such a grain is 2.40 W/(m K) along a, 2.39 along b and 2.53 along c. Tunnelling isn't calculated again for the mean values without four-phonon scattering, with one isotope of each element and in grains, but is held at 1.2 W/(m K).", "By the fitted force constants, the lowest optical mode at Γ is 184 cm⁻¹, with 52% of its kinetic energy on Li (45% on Li3), 34% on O (22% on O1) and 14% on Nb; and the lowest mode of the waves that double the cell, at q = (1/2, 1/2, 0), is 97 cm⁻¹, with 47% of its kinetic energy on Nb, 28% on O (17% on O1) and 26% on Li (14% on Li3).", "At 600 K its phonons are strongly damped. Heat then also shifts their frequencies, which is left out, and can change the value by a third or more.", "A separate calculation of its harmonic spectrum, by frozen waves, found no imaginary mode at its own wavevectors.", "The remaining notes are on the crystal's structure and ground state.", "Without a U, the gap in r²SCAN of a compound with moments on an open d shell can be several times too narrow."]}, "run_times": {"this_property": ["Drawing of randomly displaced supercells: 5 s on 4 vCPUs (AMD EPYC).", "r²SCAN single point, 72 runs (spin-polarised): from 24 s (90 atoms, 2×2×2 k-mesh) to 2.4 min (150 atoms, 2×2×2 k-mesh) on 16 vCPUs (AMD EPYC), summing to 85 min.", "r²SCAN single point, 2 runs (150 atoms, 2×2×2 k-mesh, spin-polarised): 3.0 to 6.3 min each on 16 vCPUs (AMD EPYC).", "PBEsol+U single point, 3 runs (30 atoms, spin-polarised): from 9 s (48 k-points) to 18 s (168 k-points) on 16 vCPUs (AMD EPYC), summing to 39 s.", "PBEsol+U search for the lowest filling of the orbitals (30 atoms, 12 k-points, spin-polarised, light settings): 35 s on 4 vCPUs (AMD EPYC).", "PBEsol+U relaxation (30 atoms, 48 k-points, spin-polarised, 6 steps): 17 s on 16 vCPUs (AMD EPYC).", "PBEsol+U single point with band energies, 3 runs (30 atoms, 168 k-points, spin-polarised): from 18 s (bands at 30 k-points) to 30 s (bands at 145 k-points) on 16 vCPUs (AMD EPYC), summing to 75 s.", "PBEsol+U DFPT permittivity and Born charges with their ground state (30 atoms, 75 k-points, 144-point k-mesh for the field's response in a reduced basis, spin-polarised): 4.5 min on 16 vCPUs (AMD EPYC).", "phono3py and FourPhonon, phonon Boltzmann transport with three-phonon scattering and randomly sampled four-phonon processes, after a fit of force constants to given forces (15 atoms, 567 three-phonon q-points): 9.1 min on 16 vCPUs (Intel Xeon).", "Together these used 29 vCPU-hours."]}}